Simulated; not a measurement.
{"formula": "Cd2ZnSe3", "space_group": "Imm2", "property": "Seebeck coefficient against doping and temperature", "of": {"carriers": "electrons"}, "method": {"name": "Boltzmann equation at a constant relaxation time, on HSE06's bands with spin–orbit coupling, as our own script fitted them to its levels and r²SCAN's", "program": "The DFT code and BoltzTraP2 26.3.1"}, "notes": ["BoltzTraP2 interpolated the bands from 200 k-points that symmetry leaves distinct, and misses further points near the edges by about 1 meV.", "Each mass is that of one parabolic band with as many electrons and the same conductivity or Seebeck coefficient.", "The values without an axis are for grains of all orientations side by side.", "While one sign of carrier conducts, the coefficient depends on how the relaxation time changes with energy, and not on its length. The second set of values has scattering in proportion to the density of states, which in doped crystals missed measurements by more, nearly always falling short, and sometimes had the wrong sign.", "The highest power factor is sought among the dopings of 10¹⁷ to 10²¹ per cm³ that give the coefficient the carriers' own sign, and leave the Fermi level within 0.5 eV of the gap.", "Doping only moves the Fermi level in the static crystal's bands, which is crude at 10²¹ per cm³. Phonon drag and polarons are left out, and whether the crystal can be so doped or so heated isn't calculated.", "The remaining notes are on the crystal's structure and ground state.", "The gap in r²SCAN+rVV10 is typically 20 to 30% too narrow, by our tests."], "caution": "Some of these results are doubtful; see the notes after them.", "structure": {"cell": {"a": 4.179, "b": 12.61, "c": 5.976}, "sites": [["Cd", "4d", 0, 0.3367, 0], ["Zn", "2a", 0, 0, 0.0014], ["Se", "2b", 0, 0.5, 0.7237], ["Se", "4d", 0, 0.1586, 0.7676]], "relaxed_in": "r²SCAN+rVV10", "starting_structure": "a calculated one from the Alexandria database"}, "values": {"net_doping_per_cm3": [1e+18, 1e+19, 1e+20, 1e+21], "seebeck_coefficient_microvolt_per_K": {"300 K": [-226, -77, null, null], "600 K": [-314, -139, -42, null], "900 K": [-370, -186, -63, null]}, "seebeck_coefficient_with_scattering_by_density_of_states_microvolt_per_K": {"300 K": [-178, -45, null, null], "600 K": [-260, -91, -11, null], "900 K": [-311, -129, -20, null]}, "seebeck_coefficient_by_axis_microvolt_per_K": {"a": {"300 K": [-226, -77, null, null], "600 K": [-314, -139, -42, null], "900 K": [-370, -185, -63, null]}, "b": {"300 K": [-226, -77, null, null], "600 K": [-315, -139, -42, null], "900 K": [-370, -186, -63, null]}, "c": {"300 K": [-226, -77, null, null], "600 K": [-315, -139, -42, null], "900 K": [-371, -186, -63, null]}}, "conductivity_over_relaxation_time_1e18_per_ohm_m_s": {"300 K": [0.22, 2.0, null, null], "600 K": [0.21, 1.9, 14, null], "900 K": [0.19, 1.8, 14, null]}, "conductivity_over_relaxation_time_by_axis_1e18_per_ohm_m_s": {"a": {"300 K": [0.22, 2.0, null, null], "600 K": [0.21, 1.9, 14, null], "900 K": [0.19, 1.8, 14, null]}, "b": {"300 K": [0.23, 2.1, null, null], "600 K": [0.21, 2.0, 14, null], "900 K": [0.2, 1.9, 14, null]}, "c": {"300 K": [0.22, 2.0, null, null], "600 K": [0.2, 1.9, 14, null], "900 K": [0.19, 1.8, 14, null]}}, "undoped_seebeck_coefficient_microvolt_per_K": {"900 K": -647}, "undoped_seebeck_coefficient_with_scattering_by_density_of_states_microvolt_per_K": {"900 K": -896}, "undoped_seebeck_coefficient_by_axis_microvolt_per_K": {"a": {"900 K": -600}, "b": {"900 K": -692}, "c": {"900 K": -651}}, "undoped_conductivity_over_relaxation_time_1e18_per_ohm_m_s": {"900 K": 0.00021}, "undoped_conductivity_over_relaxation_time_by_axis_1e18_per_ohm_m_s": {"a": {"900 K": 0.00022}, "b": {"900 K": 0.00021}, "c": {"900 K": 0.00021}}, "undoped_carriers_of_each_sign_per_cm3": {"900 K": 930000000000000.0}, "fermi_level_above_the_conduction_band_bottom_eV": {"300 K": [0.01, 0.13, null, null], "600 K": [-0.05, 0.11, 0.49, null], "900 K": [-0.14, 0.08, 0.48, null]}, "conductivity_mass_in_electron_masses": {"300 K": [0.13, 0.14, null, null], "600 K": [0.14, 0.15, 0.2, null], "900 K": [0.15, 0.15, 0.21, null]}, "seebeck_mass_in_electron_masses": {"300 K": [0.12, 0.12, null, null], "600 K": [0.12, 0.13, 0.15, null], "900 K": [0.13, 0.13, 0.15, null]}, "highest_power_factor_over_relaxation_time_1e10_W_per_m_K2_s": {"300 K": 1.4, "600 K": 3.7, "900 K": 6.8}, "doping_at_that_power_factor_per_cm3": {"300 K": 4e+18, "600 K": 1e+19, "900 K": 2e+19}, "seebeck_coefficient_at_that_power_factor_microvolt_per_K": {"300 K": -131, "600 K": -136, "900 K": -134}, "gap_of_these_bands_eV": 1.6}, "ground_state": {"method": "r²SCAN+rVV10", "program": "dft", "energy_above_hull_meV_per_atom": 8, "magnetic_order": "none"}, "notes_on_the_results": {"notes": ["The bands are r²SCAN's, corrected by a fit to HSE06's own levels at 42 k-points. Near the edges the fit misses a point that is left out of it by about 2 meV, on average.", "The bands have a gap of 1.60 eV, against a gap of 1.13 eV in r²SCAN with spin–orbit coupling.", "Within 0.3 eV of their bottom, the conduction bands have minima at Γ (one valley).", "The undoped values hang on the gap, and the coefficient above all on the assumption that electrons and holes have the same relaxation time. At 900 K they hold only for a perfect crystal, since a real one's defects can outnumber so few carriers. At 900 K the coefficient can be tens of μV/K off, since the sums count no state over 18 kT from the Fermi level. At 300 and 600 K the gap is too wide for the sums to give them.", "A null Seebeck coefficient at one doping is where the Fermi level would lie over 0.5 eV beyond the gap, which wasn't calculated."], "on_the_method": {"known_error": "In our only tests with gaps over 1 eV in r²SCAN, on three oxides and TiCoSb, whose gaps reach 2.2 eV, it fell short of all 14 measured coefficients, typically by a third."}}, "run_times": {"this_property": ["r²SCAN single point, 2 runs (6 atoms): 7 s (64 k-points) and 7 s (243 k-points) on 4 vCPUs.", "r²SCAN single point with band energies (6 atoms, 64 k-points, bands at 78 k-points): 6 s on 16 vCPUs (AMD EPYC).", "r²SCAN single point with band energies (6 atoms, 64 k-points, bands at 4 k-points): 8 s on 4 vCPUs (Intel Xeon 6975P-C).", "r²SCAN+SOC single point with band energies, 3 runs (6 atoms, 64 k-points): from 12 s (bands at 52 k-points) to 18 s (bands at 50 k-points) on 16 vCPUs (AMD EPYC), summing to 45 s.", "r²SCAN+SOC single point with band energies, 2 runs (6 atoms, 64 k-points): 22 s (bands at 25 k-points) and 37 s (bands at 11 k-points) on 4 vCPUs.", "Gaussian-process model of a hybrid's correction to the bands, 3 runs: 2 s each on 4 vCPUs (AMD EPYC), summing to 6 s.", "HSE06+SOC single point with band energies, 2 runs (6 atoms, 32 k-points, light settings): 93 s (bands at 13 k-points) and 2.3 min (bands at 18 k-points) on 16 vCPUs (AMD EPYC).", "BoltzTraP2, band interpolation and Boltzmann transport (6 atoms, 10 bands, 200 irreducible k-points): 18 s on 4 vCPUs (AMD EPYC).", "BoltzTraP2, band interpolation and search for valleys (6 atoms, 10 bands, 200 irreducible k-points): 12 s on 4 vCPUs (AMD EPYC).", "Together these used 83 vCPU-minutes."]}}